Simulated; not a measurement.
{"formula": "SrNiPtGe2", "space_group": "I-4m2", "property": "relaxed structure and formation energy", "method": {"name": "r²SCAN", "program": "dft", "known_error": "On alloys and other crystals with few anions or none in our tests, it missed measured formation enthalpies by 0.05 eV per atom and volumes by 1.5% on average. Its competing phases and elements may have used any of our builds. Put on one zero, their energies agreed within 0.13 meV per atom in nine of ten, but about one magnetic run in fifty ended in another state."}, "notes": ["A learned potential took the relaxation's first steps, and DFT finished it. No distortion of lower symmetry was looked for, except any that an order of spins or orbitals brings, so the crystal may be unstable against one.", "The values with spin–orbit coupling rest on a further run, with no atom moved. All the others leave it out.", "The hull is built from a list of measured and predicted phases of these elements, in the same method. Most of those were relaxed by a learned potential and then loosely by DFT, which in a few left the potential's cell as it was.", "In our tests the cohesive energies of 22 transition metals missed by 0.4 eV per atom on average, and a compound carries its elements' errors in proportion.", "The states at the Fermi level are averaged over about 0.1 eV.", "The formation energy is relative to fcc Sr (ferromagnetic in r²SCAN, unlike the real metal; the moments lower that metal by about 8 meV per Sr atom), ferromagnetic fcc Ni, fcc Pt and diamond Ge.", "Our list of phases has no other structure of this formula, so none was compared."], "structure": {"cell": {"a": 4.258, "c": 10.449}, "sites": [["Sr", "2a", 0, 0, 0], ["Ni", "2c", 0, 0.5, 0.25], ["Pt", "2d", 0, 0.5, 0.75], ["Ge", "4e", 0, 0, 0.3667]], "relaxed_in": "r²SCAN", "before_relaxation": {"source": "a calculated one from the Alexandria database", "space_group": "I-4m2", "cell": {"a": 4.321, "c": 10.408}, "sites": [["Sr", "2a", 0, 0, 0], ["Ni", "2c", 0, 0.5, 0.25], ["Pt", "2d", 0, 0.5, 0.75], ["Ge", "4e", 0, 0, 0.3669]]}}, "values": {"formation_energy_eV_per_atom": -0.651, "energy_above_hull_meV_per_atom": 52, "cohesive_energy_eV_per_atom": 4.63, "band_gap_eV": 0.0, "states_at_fermi_level_per_eV_per_atom": 0.59, "unenhanced_sommerfeld_coefficient_mJ_per_K2_per_mol_of_atoms": 1.4, "density_g_per_cm3": 8.53, "volume_Å3_per_atom": 18.95, "magnetic_order": "none", "formation_energy_with_spin_orbit_eV_per_atom": -0.642, "band_gap_with_spin_orbit_eV": 0.0, "states_at_fermi_level_with_spin_orbit_per_eV_per_atom": 0.59, "dimensions_of_bonding": 3, "is_polar": false, "nearest_neighbours_Å": {"Ni–Ge": 2.45, "Pt–Ge": 2.45, "Sr–Ge": 3.32}, "neighbours": {"Sr": "8 Ge at 3.32 Å, 4 Ni at 3.37 Å and 4 Pt at 3.37 Å [2 more Ge at 3.83 Å]", "Ni": "4 Ge at 2.45 Å, 4 Pt at 3.01 Å and 4 Sr at 3.37 Å", "Pt": "4 Ge at 2.45 Å, 4 Ni at 3.01 Å and 4 Sr at 3.37 Å", "Ge": "2 Ni at 2.45 Å, 2 Pt at 2.45 Å, 1 Ge at 2.78 Å and 4 Sr at 3.32 Å [1 more Sr at 3.83 Å]"}, "lowest_mixture_of_other_formulas": [{"formula": "SrPtGe", "space_group": "P2_13", "share_of_atoms": 0.6, "formation_energy_eV_per_atom": -0.996, "structure_is_from": "the Materials Project"}, {"formula": "NiGe", "space_group": "Pnma", "share_of_atoms": 0.4, "formation_energy_eV_per_atom": -0.263, "structure_is_from": "the Materials Project"}], "energy_above_that_mixture_meV_per_atom": 52}, "notes_on_the_results": {"notes": ["No lower state came from starting with parallel or opposed spins. The first, coarse run had moments, which died in the relaxation."]}, "run_times": {"relaxation_and_ground_state": ["The learned potential PET-OMat, first guess at the structure, which DFT may not use (5 atoms): 10 s on 4 vCPUs (AMD EPYC).", "r²SCAN single point, 11 runs: from 7 s (5 atoms, 432 k-points, light settings) to 40 s (10 atoms, 216 k-points, spin-polarised, light settings) on 4 vCPUs, summing to 2.9 min.", "r²SCAN single point (10 atoms, 256 k-points, spin-polarised, light settings): 15 s on 16 vCPUs (AMD EPYC).", "r²SCAN relaxation, 3 runs (5 atoms, 5 steps): from 16 s (972 k-points) to 25 s (400 k-points, spin-polarised) on 4 vCPUs, summing to 61 s.", "r²SCAN single point with band energies (5 atoms, 512 k-points, bands at 210 k-points): 23 s on 4 vCPUs (AMD EPYC).", "r²SCAN single point with density of states (5 atoms, 243 k-points, 1,944-point k-mesh for the density of states): 13 s on 4 vCPUs (AMD EPYC).", "r²SCAN+SOC single point with density of states (5 atoms, 243 k-points, 1,944-point k-mesh for the density of states): 18 s on 16 vCPUs (AMD EPYC).", "Together these used 27 vCPU-minutes."]}}